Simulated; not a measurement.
{"property": "hyperfine couplings of a paramagnetic defect, as ESR and ENDOR would see them", "host": "germanium", "formula": "Ge", "defect": "an interstitial vanadium (V, which isn't a vacancy)", "symbol": "V_i", "charge": 2, "spin_S": "3/2", "method": "Every coupling is calculated by DFT, and not measured, in the plane-wave PAW program VASP 6.6.1 (a patched build), with the tensors as in Szász, Hornos, Marsman and Gali (Phys. Rev. B 88, 075202). Each is under its method's name: the screened hybrid HSE06; DD-PBE0, an unscreened hybrid with a share of 1/ε∞ = 0.065 of exact exchange (with ε∞ from HSE06 in our DFT code); the meta-GGA r²SCAN; or the GGA PBEsol. With less exact exchange a trapped carrier tends to spread further. The cell has 216 sites, on the measured lattice (at 298 K, doi:10.1107/S0021889875010965), with one mean-value k-point, a cutoff of 400 eV and the PAW files Ge_GW and V_pv. The starting structure and the spin came from an earlier search over sites, shapes and spins, in r²SCAN and HSE06 in our DFT code. HSE06 relaxed it at that spin, aiming at forces under 0.05 eV/Å. Each method was then made self-consistent at that one structure and spin, from HSE06's orbitals. To show the one k-point's error, which is probably smaller in the hybrids, PBEsol was also run on a 2×2×2 Monkhorst–Pack mesh. The contact term includes VASP's perturbative term for the core's polarisation at V, which VASP finds with a GGA's potential in every method. It leaves out the frozen core's polarisation at Ge. No quadrupole coupling is given for Ge, as the field gradient there depends too much on the PAW file or on spin–orbit coupling. No zero-field splitting is given, since this method can't give one for spins on heavier atoms or on separate anions. The calculation is scalar-relativistic, with no spin–orbit coupling, and so has no g shift and no orbital term. It has no vibrations either. Nuclear spins, moments and abundances are from EasySpin's table, after Stone (IAEA INDC(NDS)-0658 and 0650). For V the quadrupole moment is from Stone's later table (INDC(NDS)-0833).", "lab_check": "For transition-metal guests' own nuclei, the method missed its check against 28 measured couplings: HSE06's median error in a coupling's size was 39%, with 8 within 30%. DD-PBE0's was 39%, r²SCAN's 51% and PBEsol's 48%. Even the 16 d³ and d⁵ ions of V to Fe, which have little orbital moment, were all too small in size in HSE06, by 30 to 57%. The 5 d⁷ and d⁸ ions of Co, Ni and Cu, whose orbital term is left out, were all too large, by 15 to 216%. For nuclei other than transition-metal guests' own, the method passed its check against 73 measured couplings of 45 centres: HSE06's median error in a coupling's size was 7%, with 65 within 30%. DD-PBE0's was 7%, r²SCAN's 10% and PBEsol's 19%. HSE06's median error in 16 measured quadrupole couplings' sizes was 8%, and 58 of 71 centres had the point group of their source's model. Signs weren't checked, and many of the measured values were read from abstracts or from others' tables. Another 8 measured centres have no finished calculation.", "known_error": "In tests in HSE06 on a few centres, the largest coupling of the atom with the most spin changed by up to 7% in a cell twice as large (5 centres, in SiC, AlN, Si₃N₄ and HfO₂), by up to 3% with a higher cutoff and finer grids (9 centres), and by under 1% when relaxed further (10). In the first two of those tests, weaker couplings changed by up to 11% and 6%. All of those were at the Γ point. For five more centres in smaller cells of InGaZnO₄, In₂O₃ and ZnO, three of them at a mean-value point, the higher cutoff and finer grids changed none by over 4%. In narrower gaps the spin reaches further, and the errors are larger: for Se⁺ in Si, in PBEsol, 512 sites on a mesh changed the nearest Si's coupling by about 20%, and a weaker one by over a factor of two. Each PAW file was tested on a few small radicals or free ions, against all-electron X2C in PySCF in the same functional, with the coupling's operator by our own code. Each isotope below has VASP's error in a for the worst test with s-like spin, and for the worst with pure p or d spin, whose a comes from polarisation alone, where there was such a test. Those errors are percentages of the all-electron HSE06 value, and a positive one lies on the side away from zero. With p or d spin, much of r²SCAN's and PBEsol's difference from HSE06 in a is this error in the core's treatment, so b and the atoms' spins compare the functionals more fairly. The field gradients weren't tested in that way. Quadrupole couplings of B, Zn, Ga, Ge and In may be somewhat off. Searching 47 defects again, with three times the random moves, found a state that was over 0.1 eV lower at 5 of their 154 stable charges (3%), all in oxides.", "definitions": "Couplings are for H = S·A·I, with the state's whole spin S, and include the sign of the isotope's magnetic moment. The isotropic part a is the contact term. The axial part b is half of the dipolar principal value of largest size, so an axial tensor has a + 2b along its axis and a − b across it. At g = 2, 28.0 MHz splits a line by 1 mT. Vzz is the electric field gradient's principal value of largest size, and η is |Vxx − Vyy|/|Vzz|. In the methods other than HSE06, b and Vzz are from the principal values whose axes lie nearest to HSE06's. An atom's spin is the net spin, in electrons, of all the space that is nearer to it than to any other atom, so a vacancy's is shared among its neighbours. The parts by angular momentum are those within its PAW sphere, which misses much of a diffuse orbital and can take in some of a neighbour's. Places are in Å from the defect's middle. They and the axes are in the Cartesian frame of the primitive cell below. A small v is a vacancy.", "notes": ["Spin lies in the d shell of V. Except in high-spin d⁵ and octahedral d³, the missing orbital term can change its couplings by up to a factor of three, or even their sign."], "structure_in_HSE06": {"in_words": "One V lies between the sites, with 10 Ge at 2.58 to 2.86 Å.", "atoms_as_element_x_y_z_spin": ["V 0.00 0.00 0.00 2.62", "Ge -1.49 -1.49 -1.49 0.01", "Ge 1.49 -1.49 1.49 0.01", "Ge -1.49 1.49 1.49 0.01", "Ge 1.49 1.49 -1.49 0.01", "Ge 2.86 0.00 0.00 0.04", "Ge 0.00 0.00 -2.86 0.04", "Ge 0.00 2.86 0.00 0.04", "Ge 0.00 -2.86 0.00 0.04", "Ge -2.86 0.00 0.00 0.04", "Ge 0.00 0.00 2.86 0.04"]}, "spin_on_all_atoms_by_element": {"HSE06": {"Ge": 0.38, "V": 2.62}, "DD-PBE0": {"Ge": 0.55, "V": 2.45}, "r²SCAN": {"Ge": 0.47, "V": 2.54}, "PBEsol": {"Ge": 0.69, "V": 2.31}, "PBEsol on the mesh": {"Ge": 0.69, "V": 2.31}}, "isotopes": {"⁵¹V": {"I": "7/2", "γ/2π_MHz/T": 11.213, "Q_barn": -0.052, "natural_abundance_percent": 99.75, "tests_on_radicals": {"with pure d spin": {"all_electron_a_in_HSE06_MHz": -278, "VASP's_error_percent": {"HSE06": 1, "PBEsol": 5}}}}, "⁷³Ge": {"I": "9/2", "γ/2π_MHz/T": -1.49, "Q_barn": -0.19, "natural_abundance_percent": 7.73, "tests_on_radicals": {"with s-like spin": {"all_electron_a_in_HSE06_MHz": -209, "VASP's_error_percent": {"HSE06": 1, "r²SCAN": -2, "PBEsol": 1}}, "with pure p spin": {"all_electron_a_in_HSE06_MHz": -60.2, "VASP's_error_percent": {"HSE06": -3, "r²SCAN": -14, "PBEsol": 0}}, "VASP's_error_in_b_in_HSE06_percent": 1}}}, "about_the_shells": "No symmetry was imposed on the runs. The approximate point group has those of the crystal's operations that keep the nearby atoms within 0.07 Å (0.2 Å in a flexible network, if its bonds match), and the main spins and their couplings within 15%, in HSE06 or on a mesh if one was run. Spins and tensors are averaged over it, since the supercell and its k-point often have less symmetry than the defect. Where they split like nuclei by more than that, the group found is too low. A shell is the nuclei of one element that lie about as far from the defect's middle and whose principal values match within about 5% of the largest, by symmetry or by chance. Its values are their mean, and its place, neighbours and axis are those of one of them. Only the defect's own atoms, those with the most spin and the most strongly coupled are given, and none that lies nearly as close to the defect's image in the next cell. The values are for one frozen structure, whose spin can be gathered on fewer atoms than ESR finds. A real centre that hops or tunnels between like distortions shows their average, and one on another of the host's sites may differ.", "approximate_point_group": "Td", "shells": [{"nucleus": "⁵¹V", "count": 1, "role": "the defect's own and the one with the most spin in HSE06", "place_Å": "0.00 0.00 0.00", "neighbours": "10 Ge at 2.58 to 2.86 Å", "spin_on_each_atom": {"HSE06": 2.624, "DD-PBE0": 2.449, "r²SCAN": 2.535, "PBEsol": 2.311, "PBEsol on the mesh": 2.314}, "spin_in_its_sphere_in_HSE06": {"s": 0.021, "p": 0.022, "d": 2.366}, "isotropic_a_MHz": {"HSE06": -74.8, "DD-PBE0": -61.1, "PBEsol": -58.2, "PBEsol on the mesh": -58.4}, "core's_part_of_a_in_HSE06_MHz": -206, "axial_b_MHz": {"HSE06": 0.0, "DD-PBE0": 0.0, "r²SCAN": 0.0, "PBEsol": 0.0, "PBEsol on the mesh": 0.0}, "principal_values_in_HSE06_MHz": [-74.8, -74.8, -74.8], "quadrupole_coupling_eQVzz/h_MHz": {"HSE06": 0.0, "DD-PBE0": 0.0, "r²SCAN": 0.0, "PBEsol": 0.0, "PBEsol on the mesh": 0.0}}, {"nucleus": "⁷³Ge", "count": 4, "place_Å": "-1.49 -1.49 -1.49", "from_the_nearest_atom_with_the_most_spin_Å": 2.58, "neighbours": "4 Ge at 2.44 to 2.52 Å and 1 V at 2.58 Å", "spin_on_each_atom": {"HSE06": 0.005, "DD-PBE0": 0.02, "r²SCAN": 0.008, "PBEsol": 0.032, "PBEsol on the mesh": 0.032}, "spin_in_its_sphere_in_HSE06": {"s": -0.005, "p": -0.021, "d": 0.01}, "isotropic_a_MHz": {"HSE06": 4.88, "DD-PBE0": 4.1, "r²SCAN": 4.79, "PBEsol": 3.32, "PBEsol on the mesh": 3.33}, "axial_b_MHz": {"HSE06": 0.25, "DD-PBE0": 0.18, "r²SCAN": 0.2, "PBEsol": 0.14, "PBEsol on the mesh": 0.14}, "principal_values_in_HSE06_MHz": [5.39, 4.63, 4.63], "axis_of_b_in_HSE06": "0.58 0.58 0.58"}, {"nucleus": "⁷³Ge", "count": 4, "place_Å": "-2.90 -2.90 -2.90", "from_the_nearest_atom_with_the_most_spin_Å": 5.02, "neighbours": "4 Ge at 2.44 Å", "spin_on_each_atom": {"HSE06": 0.012, "DD-PBE0": 0.014, "r²SCAN": 0.013, "PBEsol": 0.014, "PBEsol on the mesh": 0.014}, "spin_in_its_sphere_in_HSE06": {"s": 0.003, "p": 0.005}, "isotropic_a_MHz": {"HSE06": -3.73, "DD-PBE0": -4.18, "r²SCAN": -4.4, "PBEsol": -4.5, "PBEsol on the mesh": -4.47}, "axial_b_MHz": {"HSE06": -0.24, "DD-PBE0": -0.25, "r²SCAN": -0.26, "PBEsol": -0.24, "PBEsol on the mesh": -0.24}, "principal_values_in_HSE06_MHz": [-4.21, -3.48, -3.48], "axis_of_b_in_HSE06": "0.58 0.58 0.58"}, {"nucleus": "⁷³Ge", "count": 6, "place_Å": "0.00 0.00 -2.86", "from_the_nearest_atom_with_the_most_spin_Å": 2.86, "neighbours": "4 Ge at 2.45 to 2.52 Å and 1 V at 2.86 Å", "spin_on_each_atom": {"HSE06": 0.044, "DD-PBE0": 0.054, "r²SCAN": 0.053, "PBEsol": 0.06, "PBEsol on the mesh": 0.059}, "spin_in_its_sphere_in_HSE06": {"p": 0.019}, "isotropic_a_MHz": {"HSE06": 0.08, "DD-PBE0": 0.06, "r²SCAN": -0.81, "PBEsol": -0.02, "PBEsol on the mesh": -0.03}, "axial_b_MHz": {"HSE06": -1.06, "DD-PBE0": -1.2, "r²SCAN": -1.23, "PBEsol": -1.23, "PBEsol on the mesh": -1.23}, "principal_values_in_HSE06_MHz": [-2.03, 1.47, 0.8], "axis_of_b_in_HSE06": "0.71 0.71 0.00"}, {"nucleus": "⁷³Ge", "count": 12, "place_Å": "-4.27 -4.26 -1.40", "from_the_nearest_atom_with_the_most_spin_Å": 6.19, "neighbours": "4 Ge at 2.44 to 2.45 Å", "spin_on_each_atom": {"HSE06": 0.002, "DD-PBE0": 0.003, "r²SCAN": 0.003, "PBEsol": 0.004, "PBEsol on the mesh": 0.004}, "isotropic_a_MHz": {"HSE06": -0.6, "DD-PBE0": -0.84, "r²SCAN": -0.76, "PBEsol": -1.07, "PBEsol on the mesh": -1.07}, "axial_b_MHz": {"HSE06": -0.03, "DD-PBE0": -0.03, "r²SCAN": -0.03, "PBEsol": -0.04, "PBEsol on the mesh": -0.04}, "principal_values_in_HSE06_MHz": [-0.65, -0.58, -0.57]}], "agreement_between_methods": {"about": "Each is against HSE06. The overlap is 1 − Σ|s − s′|/Σ(|s| + |s′|) over all atoms, and is 1 where their spins are the same. The counts and the mean are over the shells above that have a principal value of 5 MHz or more in HSE06, and the mean is of the changes' sizes, in the principal value whose axis lies nearest to that of HSE06's largest.", "DD-PBE0": {"overlap_of_the_atoms'_spins": 0.94, "shells_with_the_same_sign_of_a": "2 of 2", "same_strongest_shell": true, "mean_change_in_the_largest_principal_value_percent": 18}, "r²SCAN": {"overlap_of_the_atoms'_spins": 0.97, "shells_with_the_same_sign_of_a": "2 of 2", "same_strongest_shell": true, "mean_change_in_the_largest_principal_value_percent": 39}, "PBEsol": {"overlap_of_the_atoms'_spins": 0.9, "shells_with_the_same_sign_of_a": "2 of 2", "same_strongest_shell": true, "mean_change_in_the_largest_principal_value_percent": 28}}, "host_crystal": {"space_group": "Fd-3m", "primitive_cell_Å": ["0.0000 2.8289 -2.8289", "-2.8285 -2.8288 0.0000", "0.0000 2.8289 2.8289"], "supercell_matrix": [[3, 6, 3], [3, 0, 3], [3, 0, -3]], "nearest_image_Å": 17}, "run_times": ["a rough start in PBEsol or PBEsol+U, an HSE06 relaxation, and the couplings in HSE06 and then in the three other methods, and in PBEsol on a mesh, in VASP (217 atoms): 28,946 s on 32 vCPUs (AMD EPYC)."]}